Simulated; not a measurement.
{"formula": "K2Ag2UTe4", "space_group": "C2/m", "property": "altermagnetism and spin splitting", "method": {"name": "r²SCAN+rVV10", "program": "dft", "known_error": "Its classing of a given order agreed with a second analysis for all 137 antiferromagnets in our tests, so it is as sure as the calculated order and structure."}, "notes": ["These values belong to the calculated collinear order, which may well not be the real one, and another order would have others.", "The values leave out spin–orbit coupling.", "The remaining notes are on the crystal's structure and ground state.", "A partly filled 5f shell has several states in r²SCAN, and a calculation can end in one that is up to 0.1 eV per atom above the lowest, with another gap and another ranking of the magnetic orders. In our tests, r²SCAN's volumes for metals with moments on uranium ran from 4% too small to 7% too large.", "The moments on uranium are the spins alone, without the orbital moment, which opposes the spin and is usually as large or larger. The real moments on uranium, and their order, may be quite different, and in many such metals they vanish.", "DFT can miss strong correlation in the 5f bands of uranium, so the real states at the Fermi level may be quite different.", "The ground state's band edges weren't searched for again with spin–orbit coupling, so its gap with that may be too wide. The ground state's two gaps alone don't show whether spin–orbit coupling has inverted the bands.", "r²SCAN+rVV10 can give a metal moments that are too large, or that the real one lacks, and can choose the wrong order."], "values": {"is_altermagnet": false, "largest_spin_moment_within_a_sphere_μB": 2.26}, "structure": {"cell": {"a": 16.155, "b": 4.464, "c": 8.398, "beta": 110.56}, "sites": [["K", "4i", 0.1327, 0, 0.5735], ["Ag", "4i", 0.3147, 0, 0.0098], ["U", "2a", 0, 0, 0], ["Te", "4i", 0.1993, 0, 0.2077], ["Te", "4i", 0.4878, 0, 0.2456]], "relaxed_in": "r²SCAN+rVV10", "starting_structure": "a calculated one from the Alexandria database"}, "ground_state": {"method": "r²SCAN+rVV10", "program": "dft", "energy_above_hull_meV_per_atom": 0, "magnetic_order": "antiferromagnetic"}, "notes_on_the_results": {"notes": ["In the calculated order, spins are parallel out to 4.46 Å, and opposed in all of the U–U pairs at 8.38 Å and in none at 8.40 Å. The real crystal's pattern can be another.", "It isn't an altermagnet, since a translation takes one spin's atoms to the other's, which makes the two spins' bands the same at every k-point. None of the orders that were searched is one."]}}